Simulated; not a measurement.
{"material": "amorphous Sm₀.₈Nb₀.₂O₁.₇ on GaN", "family": "amorphous insulators on GaN and silicon carbide", "design": {"channel": "GaN", "host": "Sm", "guest": "Nb", "share": 0.2, "nitrogen": 0}, "what": "one periodic stack of amorphous Sm₀.₈Nb₀.₂O₁.₇ and GaN(0001), with two interfaces", "formula": "Ga120Nb7Sm29H18N120O70", "method": "Quenched from the melt with the learned potential PET-MAD, and partly relaxed in r²SCAN (our DFT code) with the channel's inner planes held. The barriers use this stack's line-up, HSE06 edges for the channel, and dielectric-dependent PBE0 edges for the vibrating glass. The channel is two mirrored halves, whose backs are capped with hydrogen and face each other across a gap.", "check_against_measurements": {"summary": "Barriers for holes were compared with 18 photoemission values from three groups, mostly of simple oxides on GaN. A change of insulator within one group's values was 0.63 eV off, against 1.03 eV for predicting no change, but among the metal oxides alone it was hardly better than predicting no change. Barriers for electrons failed the same check (1.6 eV off, no better than no change), and oxynitrides, the interface's own dipole and the other properties are unchecked.", "properties": {"barrier for holes": {"bar": "missed, with an error in a change of 0.63 eV, where 0.5 was allowed and predicting no change gives 1.03", "least_change_taken_as_resolved": "0.65 eV"}}, "failed": {"barrier for electrons": "an error in a change of 1.63 eV, against a bar of 0.50 and 1.60 for predicting no change"}}, "known_limit": "Against 12 measured cases on GaN and SiC, ten of this method's conduction edges were within about 0.8 eV, as often high as low. MgO's was about 3 eV too low, and that of an oxide of Al and Ti 1.5 eV too high. So a change in the barrier for electrons between insulators was no better than predicting none. Where our DFT code holds a lanthanide's 4f shell in the core, it uses pslibrary's PAW files with an added f projector. That projector was set by agreement with VASP, so a repeat in VASP isn't wholly independent.", "caveats": ["The learned potential treated Sm as Y. DFT has Sm with its 4f shell in the core, so the edges leave out any 4f levels.", "By our own rule, a cell is partly crystallised if its cations' strongest Bragg peak is over half a perfect crystal's. Glassy ones have 0.15 to 0.4 of it, and some lie between.", "The hybrid's gaps of these glasses can miss those of real films by about 2 eV either way. Silica's is 9.9 eV against a measured 8.9 (Afanas'ev and Stesmans, 2000), and MgO's barriers on GaN are 2.3 eV for holes and 0.1 for electrons, against a measured 1.2 and 2.8 (Supardan and colleagues, 2019)."], "quench_ps": 13.8, "partly_crystallised": false, "strongest_bragg_peak_of_the_cations": 0.338, "barriers_ev": {"electrons": 0.582, "holes": 1.572}, "r2scan_gap_at_one_k_point_ev": 2.346, "largest_force_left_ev_angstrom": 0.114, "structure_from_learned_potential": {"lattice_angstrom": [[9.567, 5.524, 0.0], [-9.567, 5.524, 0.0], [0.0, 0.0, 45.502]], "sites_fractional": [["Ga", 0.0042, 0.5024, 0.6159], ["Ga", 0.1677, 0.8392, 0.6167], ["Ga", 0.9997, 0.004, 0.6165], ["Ga", 0.1747, 0.3397, 0.6167], ["Ga", 0.3424, 0.6674, 0.6165], ["Ga", 0.3276, 0.1651, 0.6163], ["Ga", 0.5035, 0.5005, 0.6144], ["Ga", 0.6682, 0.8354, 0.6167], ["Ga", 0.4983, 0.0017, 0.6172], ["Ga", 0.6664, 0.3339, 0.616], ["Ga", 0.8341, 0.6692, 0.6153], ["Ga", 0.8347, 0.169, 0.6166], ["N", 0.1733, 0.6722, 0.6038], ["N", 0.3335, 0.0016, 0.6021], ["N", 0.1653, 0.1697, 0.6021], ["N", 0.3374, 0.5022, 0.6013], ["N", 0.5021, 0.8371, 0.6027], ["N", 0.4977, 0.3304, 0.6023], ["N", 0.6677, 0.669, 0.6017], ["N", 0.8343, 0.0024, 0.6023], ["N", 0.6673, 0.1674, 0.6026], ["N", 0.8355, 0.5009, 0.6023], ["N", 0.0014, 0.8375, 0.6025], ["N", 0.0041, 0.3354, 0.603], ["Ga", 0.168, 0.6678, 0.5601], ["Ga", 0.3336, 0.0001, 0.5595], ["Ga", 0.1664, 0.1671, 0.5595], ["Ga", 0.3334, 0.5002, 0.5589], ["Ga", 0.5004, 0.834, 0.5598], ["Ga", 0.4995, 0.3324, 0.5594], ["Ga", 0.6668, 0.6674, 0.5592], ["Ga", 0.8335, 0.0002, 0.5596], ["Ga", 0.6667, 0.1664, 0.5598], ["Ga", 0.8335, 0.4999, 0.5595], ["Ga", 0.0005, 0.8342, 0.5596], ["Ga", 0.0006, 0.3332, 0.5598], ["N", 0.0, 0.5, 0.5455], ["N", 0.1667, 0.8333, 0.5455], ["N", 0.0, 0.0, 0.5455], ["N", 0.1667, 0.3333, 0.5455], ["N", 0.3333, 0.6667, 0.5455], ["N", 0.3333, 0.1667, 0.5455], ["N", 0.5, 0.5, 0.5455], ["N", 0.6667, 0.8333, 0.5455], ["N", 0.5, 0.0, 0.5455], ["N", 0.6667, 0.3333, 0.5455], ["N", 0.8333, 0.6667, 0.5455], ["N", 0.8333, 0.1667, 0.5455], ["Ga", 0.0, 0.5, 0.5025], ["Ga", 0.1667, 0.8333, 0.5025], ["Ga", 0.0, 0.0, 0.5025], ["Ga", 0.1667, 0.3333, 0.5025], ["Ga", 0.3333, 0.6667, 0.5025], ["Ga", 0.3333, 0.1667, 0.5025], ["Ga", 0.5, 0.5, 0.5025], ["Ga", 0.6667, 0.8333, 0.5025], ["Ga", 0.5, 0.0, 0.5025], ["Ga", 0.6667, 0.3333, 0.5025], ["Ga", 0.8333, 0.6667, 0.5025], ["Ga", 0.8333, 0.1667, 0.5025], ["N", 0.1667, 0.6667, 0.4884], ["N", 0.3333, 1.0, 0.4884], ["N", 0.1667, 0.1667, 0.4884], ["N", 0.3333, 0.5, 0.4884], ["N", 0.5, 0.8333, 0.4884], ["N", 0.5, 0.3333, 0.4884], ["N", 0.6667, 0.6667, 0.4884], ["N", 0.8333, 1.0, 0.4884], ["N", 0.6667, 0.1667, 0.4884], ["N", 0.8333, 0.5, 0.4884], ["N", 0.0, 0.8333, 0.4884], ["N", 1.0, 0.3333, 0.4884], ["Ga", 0.1667, 0.6667, 0.4454], ["Ga", 0.3333, 1.0, 0.4454], ["Ga", 0.1667, 0.1667, 0.4454], ["Ga", 0.3333, 0.5, 0.4454], ["Ga", 0.5, 0.8333, 0.4454], ["Ga", 0.5, 0.3333, 0.4454], ["Ga", 0.6667, 0.6667, 0.4454], ["Ga", 0.8333, 1.0, 0.4454], ["Ga", 0.6667, 0.1667, 0.4454], ["Ga", 0.8333, 0.5, 0.4454], ["Ga", 0.0, 0.8333, 0.4454], ["Ga", 1.0, 0.3333, 0.4454], ["N", 0.0, 0.5, 0.4313], ["N", 0.1667, 0.8333, 0.4313], ["N", 0.0, 0.0, 0.4313], ["N", 0.1667, 0.3333, 0.4313], ["N", 0.3333, 0.6667, 0.4313], ["N", 0.3333, 0.1667, 0.4313], ["N", 0.5, 0.5, 0.4313], ["N", 0.6667, 0.8333, 0.4313], ["N", 0.5, 0.0, 0.4313], ["N", 0.6667, 0.3333, 0.4313], ["N", 0.8333, 0.6667, 0.4313], ["N", 0.8333, 0.1667, 0.4313], ["Ga", 0.0, 0.5, 0.3883], ["Ga", 0.1667, 0.8333, 0.3883], ["Ga", 0.0, 0.0, 0.3883], ["Ga", 0.1667, 0.3333, 0.3883], ["Ga", 0.3333, 0.6667, 0.3883], ["Ga", 0.3333, 0.1667, 0.3883], ["Ga", 0.5, 0.5, 0.3883], ["Ga", 0.6667, 0.8333, 0.3883], ["Ga", 0.5, 0.0, 0.3883], ["Ga", 0.6667, 0.3333, 0.3883], ["Ga", 0.8333, 0.6667, 0.3883], ["Ga", 0.8333, 0.1667, 0.3883], ["N", 0.1667, 0.6667, 0.3742], ["N", 0.3333, 1.0, 0.3742], ["N", 0.1667, 0.1667, 0.3742], ["N", 0.3333, 0.5, 0.3742], ["N", 0.5, 0.8333, 0.3742], ["N", 0.5, 0.3333, 0.3742], ["N", 0.6667, 0.6667, 0.3742], ["N", 0.8333, 1.0, 0.3742], ["N", 0.6667, 0.1667, 0.3742], ["N", 0.8333, 0.5, 0.3742], ["N", 0.0, 0.8333, 0.3742], ["N", 1.0, 0.3333, 0.3742], ["H", 0.3333, 1.0, 0.3518], ["H", 0.1667, 0.1667, 0.3518], ["H", 0.3333, 0.5, 0.3518], ["H", 0.5, 0.8333, 0.3518], ["H", 0.6667, 0.6667, 0.3518], ["H", 0.6667, 0.1667, 0.3518], ["H", 0.8333, 0.5, 0.3518], ["H", 0.0, 0.8333, 0.3518], ["H", 1.0, 0.3333, 0.3518], ["Ga", 0.9992, 0.4978, 0.0002], ["Ga", 0.1675, 0.8289, 0.0006], ["Ga", 0.0041, 0.0012, 1.0], ["Ga", 0.1693, 0.334, 0.0001], ["Ga", 0.3361, 0.6629, 0.003], ["Ga", 0.3358, 0.1676, 0.0002], ["Ga", 0.5058, 0.5067, 0.9979], ["Ga", 0.6701, 0.8346, 0.0016], ["Ga", 0.4983, 0.992, 0.9985], ["Ga", 0.6644, 0.3316, 0.9987], ["Ga", 0.8328, 0.6638, 0.0016], ["Ga", 0.8346, 0.1633, 0.9984], ["N", 0.167, 0.6626, 0.0144], ["N", 0.3344, 0.9977, 0.0134], ["N", 0.1687, 0.1673, 0.0145], ["N", 0.3361, 0.4981, 0.0147], ["N", 0.5004, 0.8304, 0.015], ["N", 0.5022, 0.3364, 0.0134], ["N", 0.6688, 0.6674, 0.0151], ["N", 0.8379, 0.002, 0.0145], ["N", 0.6654, 0.1634, 0.0125], ["N", 0.833, 0.4956, 0.014], ["N", 0.0025, 0.8317, 0.0142], ["N", 0.9997, 0.3321, 0.0133], ["Ga", 0.1663, 0.666, 0.0574], ["Ga", 0.334, 0.0, 0.0566], ["Ga", 0.1669, 0.1667, 0.057], ["Ga", 0.3341, 0.4991, 0.0572], ["Ga", 0.5005, 0.8337, 0.0575], ["Ga", 0.5007, 0.3344, 0.0564], ["Ga", 0.6662, 0.6662, 0.0573], ["Ga", 0.8344, 0.0009, 0.057], ["Ga", 0.6667, 0.1663, 0.056], ["Ga", 0.833, 0.4989, 0.057], ["Ga", 0.0004, 0.8335, 0.057], ["Ga", 0.9998, 0.3328, 0.0565], ["N", 0.0, 0.5, 0.0711], ["N", 0.1667, 0.8333, 0.0711], ["N", 0.0, 0.0, 0.0711], ["N", 0.1667, 0.3333, 0.0711], ["N", 0.3333, 0.6667, 0.0711], ["N", 0.3333, 0.1667, 0.0711], ["N", 0.5, 0.5, 0.0711], ["N", 0.6667, 0.8333, 0.0711], ["N", 0.5, 0.0, 0.0711], ["N", 0.6667, 0.3333, 0.0711], ["N", 0.8333, 0.6667, 0.0711], ["N", 0.8333, 0.1667, 0.0711], ["Ga", 0.0, 0.5, 0.1142], ["Ga", 0.1667, 0.8333, 0.1142], ["Ga", 0.0, 0.0, 0.1142], ["Ga", 0.1667, 0.3333, 0.1142], ["Ga", 0.3333, 0.6667, 0.1142], ["Ga", 0.3333, 0.1667, 0.1142], ["Ga", 0.5, 0.5, 0.1142], ["Ga", 0.6667, 0.8333, 0.1142], ["Ga", 0.5, 0.0, 0.1142], ["Ga", 0.6667, 0.3333, 0.1142], ["Ga", 0.8333, 0.6667, 0.1142], ["Ga", 0.8333, 0.1667, 0.1142], ["N", 0.1667, 0.6667, 0.1282], ["N", 0.3333, 1.0, 0.1282], ["N", 0.1667, 0.1667, 0.1282], ["N", 0.3333, 0.5, 0.1282], ["N", 0.5, 0.8333, 0.1282], ["N", 0.5, 0.3333, 0.1282], ["N", 0.6667, 0.6667, 0.1282], ["N", 0.8333, 1.0, 0.1282], ["N", 0.6667, 0.1667, 0.1282], ["N", 0.8333, 0.5, 0.1282], ["N", 0.0, 0.8333, 0.1282], ["N", 1.0, 0.3333, 0.1282], ["Ga", 0.1667, 0.6667, 0.1712], ["Ga", 0.3333, 1.0, 0.1712], ["Ga", 0.1667, 0.1667, 0.1712], ["Ga", 0.3333, 0.5, 0.1712], ["Ga", 0.5, 0.8333, 0.1712], ["Ga", 0.5, 0.3333, 0.1712], ["Ga", 0.6667, 0.6667, 0.1712], ["Ga", 0.8333, 1.0, 0.1712], ["Ga", 0.6667, 0.1667, 0.1712], ["Ga", 0.8333, 0.5, 0.1712], ["Ga", 0.0, 0.8333, 0.1712], ["Ga", 1.0, 0.3333, 0.1712], ["N", 0.0, 0.5, 0.1853], ["N", 0.1667, 0.8333, 0.1853], ["N", 0.0, 0.0, 0.1853], ["N", 0.1667, 0.3333, 0.1853], ["N", 0.3333, 0.6667, 0.1853], ["N", 0.3333, 0.1667, 0.1853], ["N", 0.5, 0.5, 0.1853], ["N", 0.6667, 0.8333, 0.1853], ["N", 0.5, 0.0, 0.1853], ["N", 0.6667, 0.3333, 0.1853], ["N", 0.8333, 0.6667, 0.1853], ["N", 0.8333, 0.1667, 0.1853], ["Ga", 0.0, 0.5, 0.2283], ["Ga", 0.1667, 0.8333, 0.2283], ["Ga", 0.0, 0.0, 0.2283], ["Ga", 0.1667, 0.3333, 0.2283], ["Ga", 0.3333, 0.6667, 0.2283], ["Ga", 0.3333, 0.1667, 0.2283], ["Ga", 0.5, 0.5, 0.2283], ["Ga", 0.6667, 0.8333, 0.2283], ["Ga", 0.5, 0.0, 0.2283], ["Ga", 0.6667, 0.3333, 0.2283], ["Ga", 0.8333, 0.6667, 0.2283], ["Ga", 0.8333, 0.1667, 0.2283], ["N", 0.1667, 0.6667, 0.2424], ["N", 0.3333, 1.0, 0.2424], ["N", 0.1667, 0.1667, 0.2424], ["N", 0.3333, 0.5, 0.2424], ["N", 0.5, 0.8333, 0.2424], ["N", 0.5, 0.3333, 0.2424], ["N", 0.6667, 0.6667, 0.2424], ["N", 0.8333, 1.0, 0.2424], ["N", 0.6667, 0.1667, 0.2424], ["N", 0.8333, 0.5, 0.2424], ["N", 0.0, 0.8333, 0.2424], ["N", 1.0, 0.3333, 0.2424], ["H", 0.3333, 1.0, 0.2648], ["H", 0.1667, 0.1667, 0.2648], ["H", 0.3333, 0.5, 0.2648], ["H", 0.5, 0.8333, 0.2648], ["H", 0.6667, 0.6667, 0.2648], ["H", 0.6667, 0.1667, 0.2648], ["H", 0.8333, 0.5, 0.2648], ["H", 0.0, 0.8333, 0.2648], ["H", 1.0, 0.3333, 0.2648], ["O", 0.2922, 0.0392, 0.7104], ["Sm", 0.0823, 0.5975, 0.8047], ["Sm", 0.9799, 0.7507, 0.8649], ["O", 0.6678, 0.331, 0.9576], ["Sm", 0.8248, 0.3766, 0.8635], ["O", 0.6745, 0.8468, 0.6566], ["O", 0.5542, 0.3253, 0.7566], ["O", 0.039, 0.609, 0.7145], ["O", 0.1721, 0.4924, 0.7705], ["Sm", 0.6564, 0.1498, 0.9352], ["O", 0.6388, 0.1674, 0.7106], ["O", 0.1768, 0.347, 0.96], ["O", 0.8266, 0.6651, 0.6553], ["O", 0.2613, 0.7907, 0.8392], ["Sm", 0.274, 0.179, 0.8707], ["Sm", 0.0197, 0.2783, 0.9273], ["O", 0.8109, 0.1567, 0.8482], ["Sm", 0.1947, 0.6801, 0.678], ["O", 0.396, 0.4263, 0.7797], ["O", 0.0133, 0.5618, 0.8527], ["O", 0.203, 0.3571, 0.6574], ["Sm", 0.7148, 0.2644, 0.7517], ["O", 0.1976, 0.4872, 0.8256], ["Sm", 0.901, 0.034, 0.754], ["O", 0.1458, 0.5042, 0.9095], ["O", 0.0004, 0.7961, 0.9107], ["O", 0.6799, 0.8441, 0.9618], ["O", 0.9278, 0.4861, 0.7636], ["O", 0.8372, 0.917, 0.8014], ["Nb", 0.2287, 0.375, 0.7978], ["O", 0.7903, 0.9611, 0.7133], ["Sm", 0.5238, 0.8033, 0.9304], ["O", 0.0091, 0.0195, 0.6578], ["O", 0.2952, 0.7735, 0.906], ["O", 0.7457, 0.6877, 0.7666], ["O", 0.3334, 0.168, 0.9601], ["Nb", 0.7046, 0.131, 0.8132], ["O", 0.503, 0.5258, 0.9582], ["O", 0.4769, 0.7015, 0.8663], ["O", 0.111, 0.9681, 0.8507], ["O", 0.8394, 0.1671, 0.9576], ["Sm", 0.8374, 0.8208, 0.9374], ["Nb", 0.3817, 0.5026, 0.6834], ["O", 0.5047, 0.9674, 0.9585], ["Sm", 0.4099, 0.9631, 0.8715], ["O", 0.1457, 0.1848, 0.9083], ["Sm", 0.8336, 0.5052, 0.6795], ["Sm", 0.1824, 0.9872, 0.9337], ["O", 0.6211, 0.5382, 0.8219], ["O", 0.1071, 0.2123, 0.7752], ["O", 0.8398, 0.1685, 0.6573], ["Sm", 0.3532, 0.9399, 0.8008], ["Sm", 0.3535, 0.3461, 0.9356], ["O", 0.8116, 0.1525, 0.7795], ["Sm", 0.5018, 0.2891, 0.8051], ["Nb", 0.1355, 0.9871, 0.6836], ["O", 0.8217, 0.6494, 0.9616], ["Sm", 0.6856, 0.9076, 0.8637], ["O", 0.9929, 0.8336, 0.704], ["Sm", 0.0863, 0.0273, 0.8076], ["Nb", 0.7744, 0.717, 0.808], ["O", 0.0123, 0.9908, 0.9598], ["Sm", 0.5669, 0.5177, 0.7414], ["Sm", 0.7645, 0.7684, 0.6888], ["O", 0.3297, 0.6609, 0.96], ["O", 0.0165, 0.5171, 0.6564], ["O", 0.4953, 0.495, 0.655], ["O", 0.9407, 0.7137, 0.8095], ["O", 0.1767, 0.8077, 0.9591], ["O", 0.1616, 0.8461, 0.6583], ["O", 0.0388, 0.9463, 0.761], ["O", 0.9443, 0.2901, 0.7248], ["Sm", 0.2667, 0.1684, 0.7442], ["O", 0.6592, 0.338, 0.6565], ["O", 0.5609, 0.9551, 0.8288], ["Sm", 0.6674, 0.013, 0.6828], ["O", 0.8349, 0.3175, 0.9082], ["O", 0.4939, 0.0111, 0.6578], ["O", 0.6845, 0.782, 0.9033], ["O", 0.2115, 0.5099, 0.7075], ["Sm", 0.8243, 0.5015, 0.9318], ["Sm", 0.4834, 0.1797, 0.682], ["O", 0.789, 0.7751, 0.8505], ["O", 0.3455, 0.0712, 0.9004], ["O", 0.7705, 0.5287, 0.8848], ["O", 0.4264, 0.3911, 0.8887], ["O", 0.4296, 0.1262, 0.8403], ["O", 0.1017, 0.1171, 0.7111], ["O", 0.5293, 0.6446, 0.7062], ["O", 0.3809, 0.365, 0.7105], ["O", 0.2977, 0.0992, 0.7874], ["O", 0.1782, 0.7713, 0.7751], ["Nb", 0.0657, 0.4723, 0.7367], ["O", 0.2958, 0.1332, 0.6563], ["Sm", 0.2515, 0.6136, 0.8665], ["Sm", 0.0244, 0.2205, 0.6832], ["Sm", 0.9746, 0.7297, 0.7485], ["O", 0.7529, 0.5743, 0.7149], ["O", 0.0101, 0.5181, 0.9575], ["O", 0.7212, 0.3127, 0.8186], ["O", 0.5953, 0.9877, 0.8977], ["Nb", 0.1875, 0.6555, 0.9382], ["Sm", 0.5984, 0.5811, 0.8724], ["O", 0.2385, 0.257, 0.8268], ["O", 0.3525, 0.6494, 0.6575], ["O", 0.5557, 0.11, 0.784]]}, "structure_after_r2scan": {"lattice_angstrom": [[9.567, 5.524, 0.0], [-9.567, 5.524, 0.0], [0.0, 0.0, 45.502]], "sites_fractional": [["Ga", 0.0083, 0.5046, 0.6162], ["Ga", 0.1633, 0.8399, 0.6156], ["Ga", 0.9983, 0.0038, 0.6163], ["Ga", 0.1732, 0.3377, 0.6173], ["Ga", 0.3429, 0.6654, 0.6149], ["Ga", 0.328, 0.1648, 0.6166], ["Ga", 0.5033, 0.4982, 0.6151], ["Ga", 0.6679, 0.8354, 0.6153], ["Ga", 0.4884, 0.9904, 0.6176], ["Ga", 0.6643, 0.3299, 0.615], ["Ga", 0.8331, 0.6638, 0.6163], ["Ga", 0.8326, 0.1686, 0.6158], ["N", 0.1754, 0.6752, 0.6033], ["N", 0.3308, 0.0013, 0.602], ["N", 0.1651, 0.1689, 0.6023], ["N", 0.3367, 0.4983, 0.6013], ["N", 0.5012, 0.8336, 0.6014], ["N", 0.4967, 0.3294, 0.602], ["N", 0.6674, 0.6663, 0.6022], ["N", 0.8347, 0.0034, 0.6017], ["N", 0.6602, 0.1594, 0.6029], ["N", 0.8365, 0.4979, 0.6023], ["N", 0.9962, 0.8353, 0.6023], ["N", 0.0044, 0.3356, 0.603], ["Ga", 0.1683, 0.6684, 0.5598], ["Ga", 0.3337, 0.0006, 0.5594], ["Ga", 0.1665, 0.1672, 0.5597], ["Ga", 0.3334, 0.4993, 0.559], ["Ga", 0.5004, 0.834, 0.5592], ["Ga", 0.4991, 0.3324, 0.5593], ["Ga", 0.6668, 0.6667, 0.5595], ["Ga", 0.8339, 0.0006, 0.5593], ["Ga", 0.6653, 0.1649, 0.5599], ["Ga", 0.8339, 0.4998, 0.5596], ["Ga", 0.9993, 0.8338, 0.5595], ["Ga", 0.0009, 0.3335, 0.5599], ["N", 0.0, 0.5, 0.5455], ["N", 0.1667, 0.8333, 0.5455], ["N", 0.0, 0.0, 0.5455], ["N", 0.1667, 0.3333, 0.5455], ["N", 0.3333, 0.6667, 0.5455], ["N", 0.3333, 0.1667, 0.5455], ["N", 0.5, 0.5, 0.5455], ["N", 0.6667, 0.8333, 0.5455], ["N", 0.5, 0.0, 0.5455], ["N", 0.6667, 0.3333, 0.5455], ["N", 0.8333, 0.6667, 0.5455], ["N", 0.8333, 0.1667, 0.5455], ["Ga", 0.0, 0.5, 0.5025], ["Ga", 0.1667, 0.8333, 0.5025], ["Ga", 0.0, 0.0, 0.5025], ["Ga", 0.1667, 0.3333, 0.5025], ["Ga", 0.3333, 0.6667, 0.5025], ["Ga", 0.3333, 0.1667, 0.5025], ["Ga", 0.5, 0.5, 0.5025], ["Ga", 0.6667, 0.8333, 0.5025], ["Ga", 0.5, 0.0, 0.5025], ["Ga", 0.6667, 0.3333, 0.5025], ["Ga", 0.8333, 0.6667, 0.5025], ["Ga", 0.8333, 0.1667, 0.5025], ["N", 0.1667, 0.6667, 0.4884], ["N", 0.3333, 1.0, 0.4884], ["N", 0.1667, 0.1667, 0.4884], ["N", 0.3333, 0.5, 0.4884], ["N", 0.5, 0.8333, 0.4884], ["N", 0.5, 0.3333, 0.4884], ["N", 0.6667, 0.6667, 0.4884], ["N", 0.8333, 1.0, 0.4884], ["N", 0.6667, 0.1667, 0.4884], ["N", 0.8333, 0.5, 0.4884], ["N", 0.0, 0.8333, 0.4884], ["N", 1.0, 0.3333, 0.4884], ["Ga", 0.1667, 0.6667, 0.4454], ["Ga", 0.3333, 1.0, 0.4454], ["Ga", 0.1667, 0.1667, 0.4454], ["Ga", 0.3333, 0.5, 0.4454], ["Ga", 0.5, 0.8333, 0.4454], ["Ga", 0.5, 0.3333, 0.4454], ["Ga", 0.6667, 0.6667, 0.4454], ["Ga", 0.8333, 1.0, 0.4454], ["Ga", 0.6667, 0.1667, 0.4454], ["Ga", 0.8333, 0.5, 0.4454], ["Ga", 0.0, 0.8333, 0.4454], ["Ga", 1.0, 0.3333, 0.4454], ["N", 0.0, 0.5, 0.4313], ["N", 0.1667, 0.8333, 0.4313], ["N", 0.0, 0.0, 0.4313], ["N", 0.1667, 0.3333, 0.4313], ["N", 0.3333, 0.6667, 0.4313], ["N", 0.3333, 0.1667, 0.4313], ["N", 0.5, 0.5, 0.4313], ["N", 0.6667, 0.8333, 0.4313], ["N", 0.5, 0.0, 0.4313], ["N", 0.6667, 0.3333, 0.4313], ["N", 0.8333, 0.6667, 0.4313], ["N", 0.8333, 0.1667, 0.4313], ["Ga", 0.0, 0.5, 0.3883], ["Ga", 0.1667, 0.8333, 0.3883], ["Ga", 0.0, 0.0, 0.3883], ["Ga", 0.1667, 0.3333, 0.3883], ["Ga", 0.3333, 0.6667, 0.3883], ["Ga", 0.3333, 0.1667, 0.3883], ["Ga", 0.5, 0.5, 0.3883], ["Ga", 0.6667, 0.8333, 0.3883], ["Ga", 0.5, 0.0, 0.3883], ["Ga", 0.6667, 0.3333, 0.3883], ["Ga", 0.8333, 0.6667, 0.3883], ["Ga", 0.8333, 0.1667, 0.3883], ["N", 0.1667, 0.6667, 0.3742], ["N", 0.3333, 1.0, 0.3742], ["N", 0.1667, 0.1667, 0.3742], ["N", 0.3333, 0.5, 0.3742], ["N", 0.5, 0.8333, 0.3742], ["N", 0.5, 0.3333, 0.3742], ["N", 0.6667, 0.6667, 0.3742], ["N", 0.8333, 1.0, 0.3742], ["N", 0.6667, 0.1667, 0.3742], ["N", 0.8333, 0.5, 0.3742], ["N", 0.0, 0.8333, 0.3742], ["N", 1.0, 0.3333, 0.3742], ["H", 0.3333, 1.0, 0.3518], ["H", 0.1667, 0.1667, 0.3518], ["H", 0.3333, 0.5, 0.3518], ["H", 0.5, 0.8333, 0.3518], ["H", 0.6667, 0.6667, 0.3518], ["H", 0.6667, 0.1667, 0.3518], ["H", 0.8333, 0.5, 0.3518], ["H", 0.0, 0.8333, 0.3518], ["H", 1.0, 0.3333, 0.3518], ["Ga", 0.9992, 0.4988, 0.0003], ["Ga", 0.1672, 0.8305, 0.0018], ["Ga", 0.0029, 0.0018, 0.0005], ["Ga", 0.1644, 0.3334, 0.0013], ["Ga", 0.3303, 0.6634, 0.0007], ["Ga", 0.3351, 0.1681, 0.0016], ["Ga", 0.5048, 0.5119, 0.9994], ["Ga", 0.6694, 0.8362, 0.0022], ["Ga", 0.4973, 0.9928, 0.9996], ["Ga", 0.662, 0.3329, 0.9994], ["Ga", 0.8326, 0.6646, 0.0023], ["Ga", 0.829, 0.1645, 0.998], ["N", 0.1651, 0.6633, 0.0149], ["N", 0.3342, 0.9992, 0.0143], ["N", 0.1675, 0.1677, 0.0148], ["N", 0.3324, 0.5003, 0.0145], ["N", 0.4976, 0.8285, 0.0146], ["N", 0.5002, 0.3398, 0.0139], ["N", 0.6696, 0.6702, 0.0156], ["N", 0.8369, 0.0043, 0.0144], ["N", 0.6621, 0.1644, 0.0132], ["N", 0.8322, 0.4962, 0.0142], ["N", 0.0014, 0.833, 0.0146], ["N", 0.9958, 0.3315, 0.0138], ["Ga", 0.1664, 0.6658, 0.0575], ["Ga", 0.3341, 0.0001, 0.0571], ["Ga", 0.1666, 0.1668, 0.0573], ["Ga", 0.3336, 0.5002, 0.0571], ["Ga", 0.4994, 0.8327, 0.0573], ["Ga", 0.5005, 0.3349, 0.0567], ["Ga", 0.6665, 0.6667, 0.0577], ["Ga", 0.8344, 0.0015, 0.057], ["Ga", 0.6663, 0.1664, 0.0563], ["Ga", 0.8331, 0.4989, 0.0571], ["Ga", 0.0002, 0.8336, 0.0573], ["Ga", 0.9989, 0.3327, 0.0567], ["N", 0.0, 0.5, 0.0711], ["N", 0.1667, 0.8333, 0.0711], ["N", 0.0, 0.0, 0.0711], ["N", 0.1667, 0.3333, 0.0711], ["N", 0.3333, 0.6667, 0.0711], ["N", 0.3333, 0.1667, 0.0711], ["N", 0.5, 0.5, 0.0711], ["N", 0.6667, 0.8333, 0.0711], ["N", 0.5, 0.0, 0.0711], ["N", 0.6667, 0.3333, 0.0711], ["N", 0.8333, 0.6667, 0.0711], ["N", 0.8333, 0.1667, 0.0711], ["Ga", 0.0, 0.5, 0.1142], ["Ga", 0.1667, 0.8333, 0.1142], ["Ga", 0.0, 0.0, 0.1142], ["Ga", 0.1667, 0.3333, 0.1142], ["Ga", 0.3333, 0.6667, 0.1142], ["Ga", 0.3333, 0.1667, 0.1142], ["Ga", 0.5, 0.5, 0.1142], ["Ga", 0.6667, 0.8333, 0.1142], ["Ga", 0.5, 0.0, 0.1142], ["Ga", 0.6667, 0.3333, 0.1142], ["Ga", 0.8333, 0.6667, 0.1142], ["Ga", 0.8333, 0.1667, 0.1142], ["N", 0.1667, 0.6667, 0.1282], ["N", 0.3333, 1.0, 0.1282], ["N", 0.1667, 0.1667, 0.1282], ["N", 0.3333, 0.5, 0.1282], ["N", 0.5, 0.8333, 0.1282], ["N", 0.5, 0.3333, 0.1282], ["N", 0.6667, 0.6667, 0.1282], ["N", 0.8333, 1.0, 0.1282], ["N", 0.6667, 0.1667, 0.1282], ["N", 0.8333, 0.5, 0.1282], ["N", 0.0, 0.8333, 0.1282], ["N", 1.0, 0.3333, 0.1282], ["Ga", 0.1667, 0.6667, 0.1712], ["Ga", 0.3333, 1.0, 0.1712], ["Ga", 0.1667, 0.1667, 0.1712], ["Ga", 0.3333, 0.5, 0.1712], ["Ga", 0.5, 0.8333, 0.1712], ["Ga", 0.5, 0.3333, 0.1712], ["Ga", 0.6667, 0.6667, 0.1712], ["Ga", 0.8333, 1.0, 0.1712], ["Ga", 0.6667, 0.1667, 0.1712], ["Ga", 0.8333, 0.5, 0.1712], ["Ga", 0.0, 0.8333, 0.1712], ["Ga", 1.0, 0.3333, 0.1712], ["N", 0.0, 0.5, 0.1853], ["N", 0.1667, 0.8333, 0.1853], ["N", 0.0, 0.0, 0.1853], ["N", 0.1667, 0.3333, 0.1853], ["N", 0.3333, 0.6667, 0.1853], ["N", 0.3333, 0.1667, 0.1853], ["N", 0.5, 0.5, 0.1853], ["N", 0.6667, 0.8333, 0.1853], ["N", 0.5, 0.0, 0.1853], ["N", 0.6667, 0.3333, 0.1853], ["N", 0.8333, 0.6667, 0.1853], ["N", 0.8333, 0.1667, 0.1853], ["Ga", 0.0, 0.5, 0.2283], ["Ga", 0.1667, 0.8333, 0.2283], ["Ga", 0.0, 0.0, 0.2283], ["Ga", 0.1667, 0.3333, 0.2283], ["Ga", 0.3333, 0.6667, 0.2283], ["Ga", 0.3333, 0.1667, 0.2283], ["Ga", 0.5, 0.5, 0.2283], ["Ga", 0.6667, 0.8333, 0.2283], ["Ga", 0.5, 0.0, 0.2283], ["Ga", 0.6667, 0.3333, 0.2283], ["Ga", 0.8333, 0.6667, 0.2283], ["Ga", 0.8333, 0.1667, 0.2283], ["N", 0.1667, 0.6667, 0.2424], ["N", 0.3333, 1.0, 0.2424], ["N", 0.1667, 0.1667, 0.2424], ["N", 0.3333, 0.5, 0.2424], ["N", 0.5, 0.8333, 0.2424], ["N", 0.5, 0.3333, 0.2424], ["N", 0.6667, 0.6667, 0.2424], ["N", 0.8333, 1.0, 0.2424], ["N", 0.6667, 0.1667, 0.2424], ["N", 0.8333, 0.5, 0.2424], ["N", 0.0, 0.8333, 0.2424], ["N", 1.0, 0.3333, 0.2424], ["H", 0.3333, 1.0, 0.2648], ["H", 0.1667, 0.1667, 0.2648], ["H", 0.3333, 0.5, 0.2648], ["H", 0.5, 0.8333, 0.2648], ["H", 0.6667, 0.6667, 0.2648], ["H", 0.6667, 0.1667, 0.2648], ["H", 0.8333, 0.5, 0.2648], ["H", 0.0, 0.8333, 0.2648], ["H", 1.0, 0.3333, 0.2648], ["O", 0.2889, 0.0361, 0.7095], ["Sm", 0.0571, 0.5576, 0.8047], ["Sm", 0.9874, 0.7222, 0.8655], ["O", 0.6536, 0.3352, 0.9588], ["Sm", 0.7701, 0.3421, 0.8614], ["O", 0.6743, 0.8518, 0.6547], ["O", 0.5317, 0.306, 0.7521], ["O", 0.0612, 0.6402, 0.7117], ["O", 0.1491, 0.4487, 0.7706], ["Sm", 0.6039, 0.1455, 0.9317], ["O", 0.644, 0.1974, 0.7059], ["O", 0.1641, 0.3391, 0.9611], ["O", 0.8277, 0.6493, 0.656], ["O", 0.2423, 0.7606, 0.8327], ["Sm", 0.2974, 0.2004, 0.8735], ["Sm", 0.9989, 0.272, 0.9277], ["O", 0.8004, 0.1499, 0.8435], ["Sm", 0.2311, 0.7237, 0.6762], ["O", 0.3772, 0.3964, 0.7784], ["O", 0.9853, 0.5271, 0.8519], ["O", 0.2013, 0.3573, 0.6584], ["Sm", 0.7284, 0.2823, 0.7488], ["O", 0.1736, 0.4477, 0.8271], ["Sm", 0.8894, 0.9943, 0.7538], ["O", 0.1315, 0.5029, 0.9094], ["O", 0.0288, 0.7208, 0.914], ["O", 0.6835, 0.8498, 0.9622], ["O", 0.9269, 0.4956, 0.7616], ["O", 0.8243, 0.9146, 0.8052], ["Nb", 0.2117, 0.3491, 0.7979], ["O", 0.7866, 0.9725, 0.711], ["Sm", 0.5109, 0.7972, 0.9311], ["O", 0.0064, 0.0238, 0.6576], ["O", 0.2986, 0.773, 0.9029], ["O", 0.7569, 0.7214, 0.7646], ["O", 0.3375, 0.1675, 0.9612], ["Nb", 0.7058, 0.1228, 0.8068], ["O", 0.5011, 0.547, 0.96], ["O", 0.4819, 0.7026, 0.8577], ["O", 0.1635, 0.9589, 0.8584], ["O", 0.8194, 0.1693, 0.9578], ["Sm", 0.8314, 0.8215, 0.9376], ["Nb", 0.379, 0.5071, 0.6822], ["O", 0.4959, 0.9624, 0.9596], ["Sm", 0.3992, 0.9631, 0.867], ["O", 0.141, 0.1638, 0.909], ["Sm", 0.8445, 0.4802, 0.6803], ["Sm", 0.1915, 0.9931, 0.9334], ["O", 0.6257, 0.5442, 0.8174], ["O", 0.0892, 0.177, 0.7804], ["O", 0.833, 0.1778, 0.6562], ["Sm", 0.3546, 0.8896, 0.7914], ["Sm", 0.3504, 0.3568, 0.9388], ["O", 0.8097, 0.137, 0.7733], ["Sm", 0.4983, 0.2749, 0.8039], ["Nb", 0.1316, 0.9901, 0.6831], ["O", 0.8204, 0.652, 0.9623], ["Sm", 0.6861, 0.9107, 0.8601], ["O", 0.9833, 0.8442, 0.7048], ["Sm", 0.0941, 0.0042, 0.8128], ["Nb", 0.7815, 0.7213, 0.8077], ["O", 0.0145, 0.9921, 0.9602], ["Sm", 0.5614, 0.521, 0.7429], ["Sm", 0.7584, 0.7639, 0.6863], ["O", 0.308, 0.6631, 0.9588], ["O", 0.042, 0.5338, 0.6559], ["O", 0.4962, 0.4829, 0.6562], ["O", 0.9514, 0.7195, 0.807], ["O", 0.1776, 0.8145, 0.9613], ["O", 0.1441, 0.8544, 0.6568], ["O", 0.0608, 0.9394, 0.764], ["O", 0.9507, 0.3488, 0.7183], ["Sm", 0.2619, 0.1547, 0.7471], ["O", 0.6551, 0.3298, 0.6547], ["O", 0.5492, 0.9526, 0.8248], ["Sm", 0.6497, 0.0189, 0.6814], ["O", 0.8102, 0.3011, 0.9067], ["O", 0.4451, 0.9444, 0.6573], ["O", 0.6779, 0.7764, 0.9011], ["O", 0.239, 0.5409, 0.7094], ["Sm", 0.8255, 0.4976, 0.9315], ["Sm", 0.481, 0.2453, 0.6871], ["O", 0.8128, 0.7737, 0.85], ["O", 0.39, 0.0983, 0.9044], ["O", 0.7617, 0.5275, 0.8846], ["O", 0.3969, 0.4234, 0.8905], ["O", 0.5109, 0.2047, 0.85], ["O", 0.0965, 0.1172, 0.7135], ["O", 0.5293, 0.6452, 0.706], ["O", 0.3759, 0.3658, 0.7099], ["O", 0.3023, 0.0615, 0.793], ["O", 0.1859, 0.7095, 0.765], ["Nb", 0.0929, 0.5144, 0.736], ["O", 0.2973, 0.1408, 0.6568], ["Sm", 0.2522, 0.5938, 0.8662], ["Sm", 0.0134, 0.2233, 0.6852], ["Sm", 0.9661, 0.7183, 0.7467], ["O", 0.7485, 0.5495, 0.7171], ["O", 0.0094, 0.5127, 0.9584], ["O", 0.7392, 0.3125, 0.8082], ["O", 0.5828, 0.979, 0.8946], ["Nb", 0.1665, 0.6644, 0.9346], ["Sm", 0.5952, 0.5822, 0.8705], ["O", 0.252, 0.2416, 0.827], ["O", 0.3602, 0.6416, 0.6556], ["O", 0.5538, 0.0995, 0.78]]}, "definitions": "The barrier for holes is the channel's valence edge less the insulator's, and that for electrons is the insulator's conduction edge less the channel's. By our own rule, the glass's valence edge passes over one filled level for every 20 anions, which in oxides usually puts it 0.2 to 0.7 eV under the highest, and with nitrogen can put it further. Its conduction edge passes over up to as many empty levels that are spread over fewer than ten atoms.", "run_times": ["r²SCAN and HSE06 on the channel's crystal in our DFT code (4 atoms): 11 s on 16 vCPUs (Intel Xeon).", "melt, quench and vibrations of the glass with PET-MAD, 6 runs (97 atoms): 1,228 to 1,365 s each on 4 vCPUs (AMD EPYC).", "r²SCAN relaxation of the glass in our DFT code, 6 runs (97 atoms): 435 to 869 s each on 16 vCPUs (Intel Xeon).", "levels of the glass in our DFT code, once with HSE06 and twice with dielectric-dependent PBE0, 6 runs (97 atoms): 341 to 503 s each on 16 vCPUs (Intel Xeon).", "melt and quench of the insulator on the channel with PET-MAD, 10 runs (274 atoms): 863 to 1,478 s each on 16 vCPUs (AMD EPYC).", "r²SCAN relaxation of the stack in our DFT code, 10 runs (364 atoms): 474 to 1,004 s each on 16 vCPUs (Intel Xeon)."]}